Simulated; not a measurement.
{"formula": "Cu6MnTaSe8", "space_group": "F-43m", "property": "orbital make-up of the electronic states", "method": {"name": "r²SCAN, with Löwdin's projections of the states", "program": "our DFT code", "known_error": "In our tests on 61 crystals, our DFT code and VASP agreed within 0.05 eV on a centre and 1 point on a share nine times in ten, but another choice of orbitals often changes a share by 10 to 60% of itself, and typically moves a centre by 0.1 eV, or by 0.3 for an early metal's d and 0.7 for a metal's p."}, "notes": ["Our DFT code projects the states on free atoms' orbitals, made orthogonal by Löwdin's method, and our own script averages over energy, so counts and shares are approximate.", "A shell's centre is the mean energy of the middle 80% of its filled states, over all its element's atoms, and its marks are the means around their 10% and 90% points. Its count includes its share of the bonds, so a formally empty shell has one too.", "Energies are from the valence-band top, and states are counted down to −12 eV, or −17 for Ta 5d and Se 4p. A shell may have gaps between its marks, so its centre is a mean and needn't be a level. Weight in a distant band can pull a mark far out, and the centre too.", "The shares of the highest filled and the lowest empty state are means over any states that are degenerate with them. Those within 0.3 eV can differ, since a flatter band nearby can outweigh that state.", "The rest of the states lies in shells that aren't named, such as most elements' outer s, or in no orbital, as between the atoms. Most metals' empty p shells aren't projected on, so their neighbours' counts and shares take in part of that weight.", "These states are calculated without spin–orbit coupling, which would split Se 4p and Ta 5d.", "The remaining notes are on the crystal's structure and ground state.", "r²SCAN can choose the wrong magnetic order, or give one to a crystal that really has none."], "caution": "The crystal's structure or ground state is in some doubt; see the notes after the results.", "structure": {"cell": {"a": 11.28}, "sites": [["Cu", "24f", 0.2487, 0, 0], ["Mn", "4a", 0, 0, 0], ["Ta", "4b", 0.5, 0.5, 0.5], ["Se", "16e", 0.1201, 0.1201, 0.1201], ["Se", "16e", 0.625, 0.625, 0.625]], "relaxed_in": "r²SCAN", "starting_structure": "a calculated one, made by putting other elements into a structure from the Materials Project or the Crystallography Open Database and relaxing it with the learned potential PET-OMat"}, "values": {"filled_shells": {"Cu 3d": {"electrons_per_atom": 9.7, "centre_eV": -2.35, "lower_mark_eV": -3.9, "upper_mark_eV": -1.1}, "Mn 3d": {"electrons_per_atom": 5.6, "centre_eV": -2.83, "lower_mark_eV": -4.8, "upper_mark_eV": -0.8}, "Ta 5d": {"electrons_per_atom": 4.0, "centre_eV": null, "lower_mark_eV": null, "upper_mark_eV": -1.2}, "Se 4p": {"electrons_per_atom": 4.6, "centre_eV": -3.37, "lower_mark_eV": -5.2, "upper_mark_eV": -0.7}}, "shares_within_0.3_eV_of_the_valence_band_top_percent": {"Se 4p": 53, "Cu 3d": 37, "Mn 3d": 5, "Ta 5d": 2, "the rest": 3}, "shares_within_0.3_eV_of_the_conduction_band_bottom_percent": {"Se 4p": 56, "Mn 3d": 21, "Cu 3d": 18, "Ta 5d": 1, "the rest": 5}, "shares_of_the_highest_filled_state_percent": {"Se 4p": 61, "Cu 3d": 37, "the rest": 2}, "shares_of_the_lowest_empty_state_percent": {"Se 4p": 53, "Mn 3d": 21, "Cu 3d": 19, "the rest": 6}}, "ground_state": {"method": "r²SCAN", "program": "our DFT code", "energy_above_hull_meV_per_atom": 18, "magnetic_order": "antiferromagnetic"}, "notes_on_the_results": {"notes": ["Part of Ta 5d lies far down, among the s bands, which pull its lower mark down to −8.3 eV, and can pull its centre too, which comes out at −3.35 eV, so neither is given as a value.", "The remaining notes are on the crystal's structure and ground state.", "The ground state's band edges weren't searched for again with spin–orbit coupling, so its gap with that may be too wide.", "Calculated moments can open a gap as narrow as this crystal's in one that is really a metal, as r²SCAN's do in TaSe₂, though a real gap may also be wider."]}, "run_times": {"this_property": ["Our DFT code, r²SCAN single point with density of states (32 atoms, 48 k-points, 245-point k-mesh for the density of states, spin-polarised): 3.9 min on 16 vCPUs (AMD EPYC)."]}}